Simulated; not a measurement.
{"formula": "CuMnPtO6", "space_group": "C2/c", "property": "magnetocrystalline anisotropy and orbital moments", "method": {"name": "r²SCAN with spin–orbit coupling, by second variation with a local stand-in for r²SCAN's exchange–correlation kernel in the spins' response", "program": "dft", "known_error": "On 20 ferromagnetic metals in our tests, given their measured structures and orders, it had the measured easy direction for 15 and the anisotropy constant within a factor of two for 10, but another order can reverse its sign."}, "notes": ["These values belong to the calculated collinear order, which may well not be the real one, and another order would have others.", "The finest k-mesh has 1,960 points, with 108 empty bands and a smearing of 0.1 eV.", "An element's sites are numbered as they come in the structure.", "The remaining notes are on the crystal's structure and ground state.", "The magnetic orders were compared without spin–orbit coupling, which is strong on Pt, and can change which is lowest.", "r²SCAN+U can choose the wrong magnetic order, or give one to a crystal that really has none.", "With a U, an order of the d orbitals can distort a crystal far more than it really does."], "caution": "The crystal's structure or ground state is in some doubt; see the notes after the results.", "structure": {"cell": {"a": 4.927, "b": 8.73, "c": 8.549, "beta": 92.43}, "sites": [["Cu", "4a", 0, 0, 0], ["Mn", "4e", 0, 0.3428, 0.25], ["Pt", "4e", 0, 0.6745, 0.25], ["O", "8f", 0.159, 0.4986, 0.8716], ["O", "8f", 0.1754, 0.1877, 0.3709], ["O", "8f", 0.19, 0.1657, 0.8723]], "relaxed_in": "r²SCAN+U (U = 3 eV on Cu and 1.7 eV on Mn)", "starting_structure": "a calculated one from the Alexandria database"}, "values": {"anisotropy_constant_MJ_per_m3": null}, "ground_state": {"method": "r²SCAN+U", "program": "dft", "energy_above_hull_meV_per_atom": 126, "magnetic_order": "ferrimagnetic", "kind_of_order_is_decided_in_this_method": false}, "notes_on_the_results": {"notes": ["None of the figures below is given as a value, since it is an oxide or a halide that comes out as a metal, which is often false and then spoils the anisotropy.", "Spin–orbit coupling is added to the collinear state by second variation. In r²SCAN the spin moments within atomic spheres are Cu 0.84, Mn −2.44, Pt 0.33, O2 0.32, O3 0.22, O1 0.19 μB. This calculation leaves out the U, so its moments and gap differ from the ground state's. The magnetic atoms are taken to be those of Cu, Mn and Pt.", "The easiest direction comes out as [0.63 0 1]. Spins along b cost 0.91 meV per magnetic atom more, and along [1 0 −0.19], the hardest, 2.44. The barrier between the first two is K = 4.77 MJ/m³, to within about 0.24 from the k-points and their smearing.", "Orbital moments within atomic spheres, in second variation, with the spins along [0.63 0 1] and then along b, and positive where parallel to the atom's spin: Cu 0.052 and 0.070; Mn −0.028 and −0.011; Pt 0.008 and 0.097; O2 0.010 and 0.010; O3 0.005 and 0.010; O1 0.008 and 0.008 μB.", "In the calculated order, spins are opposed in all of the Mn–Pt pairs at 2.87 Å and in all at 2.90 Å. The real crystal's pattern can be another.", "The remaining notes are on the crystal's structure and ground state.", "The crystal's relaxation began in space group P-31c with 18 atoms in the primitive cell, and didn't keep that symmetry.", "The crystal comes out as a metal with its U, which suits insulators: a U favours moments, and an order of charges or orbitals that would open a gap can be missed."]}, "run_times": {"this_property": ["r²SCAN single point with force-theorem magnetic anisotropy, 2 runs (18 atoms, 245 k-points, spin-polarised): 57 s and 7.5 min (1,960-point k-mesh for the non-self-consistent bands) on 16 vCPUs.", "pymatgen, Ewald sums of magnetic dipoles: 1 s on 4 vCPUs (AMD EPYC).", "Together these used 2.2 vCPU-hours."]}}